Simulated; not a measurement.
{"formula": "ScWN3", "space_group": "P2_1/m", "property": "surface energy and band edges", "of": {"face": "(0 0 1)", "termination": "N, with W at 0.53 Å beneath it as cut"}, "method": {"name": "r²SCAN on a slab, with HSE06 for the band edges that are marked so", "program": "dft", "known_error": "In our tests on ten faces, ionisation energies were on average 0.4 eV off in HSE06 and 0.8 in r²SCAN, and up to 1.1 and 1.7 too low (MgO), and seven faces' affinities 0.3 and 0.4 eV off on average, and up to 0.9 and 1.2; the surface energy is untested."}, "notes": ["The cut breaks 10.8 W–N (2.23 Å) bonds per nm², for the two new faces together.", "The slab is bare and stoichiometric. A learned potential (PET-OMat) chose its cut and starting positions, from which r²SCAN relaxed it, with its middle held. A reconstruction may have been missed.", "The values leave out spin–orbit coupling.", "The remaining notes are on the crystal's structure and ground state.", "The gap in r²SCAN is typically 20 to 30% too narrow, by our tests."], "structure": {"cell": {"a": 5.319, "b": 3.466, "c": 7.907, "beta": 107.91}, "sites": [["Sc", "2e", 0.0291, 0.25, 0.3276], ["W", "2e", 0.4823, 0.25, 0.8165], ["N", "2e", 0.2062, 0.25, 0.606], ["N", "2e", 0.6291, 0.25, 0.1129], ["N", "2e", 0.783, 0.25, 0.759]], "relaxed_in": "r²SCAN", "starting_structure": "a calculated one from the Open Quantum Materials Database", "slab": {"atoms": 30, "thickness_A": 22.6, "surface_cell": {"a": 3.47, "b": 5.32, "gamma": 90.0}}}, "values": {"surface_energy_J_per_m2": 0.5, "ionisation_energy_eV": 6.25, "electron_affinity_eV": 4.41, "ionisation_energy_hse06_eV": 6.72, "electron_affinity_hse06_eV": 4.12, "gap_at_face_eV": 1.84, "tensile_surface_stress_averaged_over_directions_N_per_m": 2.6, "outer_atoms_move_out_from_slab_middle_A": {"N": 0.04}}, "ground_state": {"method": "r²SCAN", "program": "dft", "energy_above_hull_meV_per_atom": 4, "magnetic_order": "none"}, "run_times": {"this_property": ["The learned potential PET-OMat, first guess at the structure, which DFT may not use (10 atoms): 9 s on 4 vCPUs (AMD EPYC).", "The learned potential PET-OMat, screening and relaxations of candidate slabs (at most 128 atoms, 13 faces): 5.0 min on 16 vCPUs (AMD EPYC).", "r²SCAN relaxation in a fixed cell, 2 runs (20 k-points, cell with vacuum): 10 s (20 atoms, 6 steps) and 14 s (30 atoms, 4 steps) on 16 vCPUs (AMD EPYC).", "r²SCAN single point, 4 runs: from 9 s (10 atoms, 96 k-points) to 30 s (30 atoms, 24 k-points, cell with vacuum) on 4 vCPUs (AMD EPYC), summing to 66 s.", "r²SCAN single point with band energies (30 atoms, 24 k-points, bands at 37 k-points, cell with vacuum): 17 s on 16 vCPUs (AMD EPYC).", "r²SCAN single point with band energies, 2 runs (10 atoms, bands at 1 k-point): 6 s (50 k-points) and 7 s (72 k-points) on 4 vCPUs (AMD EPYC).", "HSE06 single point with band energies (10 atoms, 72 k-points, bands at 4 k-points): 18 s on 16 vCPUs (AMD EPYC).", "HSE06 single point (20 atoms, 12 k-points, cell with vacuum): 22 s on 16 vCPUs (AMD EPYC).", "Together these used 1.8 vCPU-hours."]}}